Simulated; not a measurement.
{"material": "amorphous SiO₂/largely crystalline HfO₂ with an oxide layer of 75% Zr and 25% Sr", "family": "dipole layers between amorphous silica and largely crystalline hafnia", "design": {"dopant": "Sr", "codopant": "Zr", "share": 75}, "added_cations_1e14_per_cm2": {"Sr": 1.81, "Zr": 5.44}, "method": "Learned potentials made this structure. NEP89 quenched the two films, and PET-MAD relaxed them, and then, with every mass set to 25 u, melted the middle of the stack at 5000 K, held it at 3200 K for 4.5 ps, cooled it to 1400 K in 9 ps and then to 100 K, and relaxed it. r²SCAN at 500 eV (PAW, Γ point, dipole correction) then relaxed it for up to 12 steps, towards 0.12 eV/Å. Atoms tagged 0 stayed where the potentials put them, and those tagged 2 moved as one body. The undoped stacks' and crystalline oxides' values were calculated beforehand in the DFT code, with the same PAW files. A threshold shift is the vacuum step of a blank, which is the same stack with a layer of HfO₂, less this stack's.", "check_against_measurements": "This method missed its check: for six elements, differences between mean shifts were 0.32 V off, where 0.25 was allowed and predicting no change gives 0.44. That supports a large change's direction, and not its size. The other quantities are unchecked. Measured with Sr alone, in other stacks: the most negative of five caps of unknown dose (Kirsch et al., Applied Physics Letters, 2008), whose shifts were 0.25 to 0.6 V in size (Sivasubramani et al., VLSI Symposium 2007). No measured shift was compared for Zr.", "limits": "There is no silicon channel, gate metal or fixed charge, and the layer was put at the interface by hand. The potentials have no explicit long-range electrostatics. PET-MAD's energies favour large dipoles more than r²SCAN's do, so it probably exaggerates differences between layers. The slab's free faces can set its gap. The melt's height is fixed by an assumed volume for each oxide, which the added thickness mostly repeats.", "note": "This is one small glass. Its step scatters from glass to glass by 0.6 to 1.2 V, depending on the layer, so only the mean of many is a prediction. A state's shares are as the DFT code divides it among the atoms, and another division would give other shares.", "zero_of_the_shifts": "The blank only adds HfO₂ to HfO₂, which should shift nothing, yet its vacuum step lies 0.26 ± 0.05 V from that of the stack with no layer, for an unknown cause. So the zero of these shifts is unsure by about that much, and those from the blank were mostly more negative than the measured ones.", "threshold_shift_of_all_cells_V": {"mean": -0.429, "standard_error": 0.064, "cells": 127, "mean_from_the_stack_with_no_layer": -0.161}, "r2SCAN": {"vacuum_step_hafnia_less_silica_eV": -1.974, "slab_gap_eV": 3.613, "highest_filled_state_shares": {"Si": 0.04, "O": 0.93, "Hf": 0.0, "Zr": 0.0, "Sr": 0.03}, "lowest_empty_state_shares": {"Si": 0.01, "O": 0.4, "Hf": 0.55, "Zr": 0.04, "Sr": 0.0}, "threshold_shift_V": -0.168, "largest_force_left_eV_per_angstrom": 0.526, "dopants": {"Sr": {"effective_coordination_number": 4.18, "oxygen_bond_angstrom": 2.445, "share_of_its_oxygens_on_Si": 0.75, "share_of_its_oxygens_on_Hf": 0.5}, "Zr": {"effective_coordination_number": 6.07, "oxygen_bond_angstrom": 2.119, "share_of_its_oxygens_on_Si": 0.47, "share_of_its_oxygens_on_Hf": 0.69}}, "Si_O_Si_bridges": 39, "oxygens_on_one_Si": 18, "O_O_bonds": 0}, "structure_from_the_learned_potentials": {"cell_angstrom": [10.5, 10.5, 29.0], "elements": "Si Si O O O Si O Si Si O O Si O O Si O O O O O O Si O O Si Si Si Si O O O Si O O O O Si O Si O O O O O Si O O O Si O O Si O Si O O Si O O O Si O Si O O O O O Si O Si O Hf O Hf O O O O O O O O O Hf Hf Hf Hf O O O O O O O Hf Hf Hf O O O O O Hf Hf O O O O Hf O Hf O O O Hf O Hf Hf O Hf O O Hf O O O O Hf Hf Hf O Hf O O O O O Hf O Hf O O O Zr O O O O Zr Zr Zr O O Sr Zr Sr O O O Zr O O O O O", "tags": "1101001110111000010010110100001001100010000000110111110001011111001110111111111111212121212221121122212222212222121221221212122121211121211112221111111111111111111111", "positions_angstrom": [[7.717, 7.504, 11.482], [5.648, 7.49, 9.424], [6.332, 1.3, 5.121], [4.064, 4.115, 12.671], [5.314, 8.679, 8.328], [4.929, 1.329, 5.975], [4.529, 2.365, 10.786], [7.735, 4.585, 10.354], [7.246, 2.885, 14.083], [9.841, 3.925, 6.848], [6.209, 4.383, 10.886], [9.625, 3.228, 12.403], [0.266, 2.238, 11.687], [1.359, 10.039, 5.368], [8.41, 9.022, 7.315], [3.289, 8.158, 5.548], [5.456, 6.79, 6.344], [8.3, 6.099, 10.755], [3.045, 9.826, 7.561], [9.927, 9.384, 6.886], [4.42, 6.574, 9.907], [8.284, 3.799, 7.31], [2.071, 1.295, 10.121], [9.978, 0.495, 9.957], [10.483, 0.13, 6.013], [0.025, 5.286, 14.507], [7.74, 1.018, 5.895], [6.879, 6.454, 7.039], [4.402, 2.863, 6.055], [0.426, 1.409, 6.883], [1.003, 9.459, 13.685], [3.821, 6.833, 6.327], [3.861, 0.31, 5.284], [0.78, 5.02, 18.189], [10.128, 4.652, 13.013], [8.003, 7.577, 6.71], [0.567, 2.962, 7.274], [3.082, 6.84, 7.805], [0.529, 1.751, 10.041], [7.867, 2.301, 6.882], [8.279, 9.181, 8.907], [9.19, 0.723, 5.142], [6.716, 6.516, 8.658], [3.444, 5.372, 5.7], [4.472, 10.071, 8.334], [1.948, 3.514, 6.7], [0.768, 7.904, 18.494], [4.254, 10.446, 9.894], [2.856, 9.693, 5.93], [3.208, 0.704, 12.335], [8.657, 3.573, 11.205], [3.297, 5.762, 9.012], [6.363, 8.01, 10.774], [6.002, 3.675, 19.003], [8.104, 3.951, 8.902], [0.556, 2.949, 8.892], [3.469, 4.04, 6.65], [8.75, 2.48, 13.54], [7.447, 10.14, 6.677], [6.907, 1.91, 15.322], [5.231, 3.424, 11.794], [6.173, 2.65, 12.893], [6.186, 9.119, 15.334], [2.372, 8.462, 16.482], [3.98, 4.497, 8.155], [5.157, 0.792, 7.508], [2.061, 5.427, 9.919], [8.852, 8.674, 11.351], [3.54, 1.088, 10.785], [7.414, 4.981, 6.614], [9.567, 9.346, 9.956], [0.344, 8.468, 9.742], [7.814, 6.562, 19.582], [2.138, 0.698, 15.381], [7.968, 1.436, 19.743], [4.204, 5.885, 14.939], [1.346, 2.454, 17.969], [7.416, 3.108, 18.444], [8.032, 0.215, 18.135], [9.648, 0.146, 20.012], [10.215, 0.815, 15.067], [9.62, 2.677, 19.996], [2.534, 9.581, 23.87], [6.003, 7.806, 20.164], [2.532, 2.896, 22.345], [0.848, 9.544, 15.634], [6.032, 8.145, 22.35], [9.622, 9.175, 18.589], [4.282, 6.742, 21.864], [5.967, 5.246, 19.424], [9.534, 9.577, 23.875], [7.782, 9.264, 22.058], [2.532, 1.52, 23.817], [9.467, 7.822, 20.221], [5.966, 2.708, 20.318], [4.284, 0.231, 23.442], [4.066, 7.354, 16.188], [0.706, 6.365, 19.771], [2.533, 6.771, 23.82], [0.782, 9.264, 22.055], [0.785, 6.743, 21.864], [9.533, 9.256, 16.49], [0.782, 4.014, 22.052], [6.032, 2.897, 22.345], [7.784, 0.23, 23.443], [2.53, 4.329, 23.871], [7.781, 6.744, 21.864], [1.5, 2.813, 14.014], [4.281, 1.493, 21.861], [7.783, 5.48, 23.444], [0.785, 1.492, 21.859], [9.533, 2.896, 22.344], [10.386, 4.241, 15.743], [6.034, 4.325, 23.874], [0.873, 10.393, 18.016], [4.282, 5.48, 23.446], [7.784, 1.492, 21.86], [6.136, 9.358, 18.567], [0.783, 5.48, 23.443], [9.533, 6.767, 23.818], [0.838, 1.348, 19.653], [4.283, 4.015, 22.057], [2.601, 5.392, 19.96], [9.533, 8.146, 22.349], [2.707, 7.954, 20.16], [4.286, 9.267, 22.054], [9.533, 1.516, 23.813], [7.246, 4.445, 14.553], [2.534, 8.147, 22.348], [2.512, 9.217, 18.555], [0.784, 0.231, 23.441], [4.46, 8.169, 18.16], [4.237, 6.63, 19.639], [2.472, 0.153, 20.067], [6.032, 9.574, 23.879], [6.085, 0.284, 19.914], [9.533, 4.327, 23.872], [2.601, 2.71, 20.119], [4.186, 1.351, 19.78], [9.412, 2.25, 16.981], [0.787, 2.375, 15.985], [6.034, 1.515, 23.812], [7.783, 4.015, 22.055], [6.03, 6.766, 23.82], [2.991, 4.46, 14.319], [9.538, 6.519, 14.837], [9.414, 5.319, 19.86], [7.782, 8.187, 18.379], [4.616, 9.06, 14.98], [1.53, 0.866, 13.342], [9.368, 4.134, 18.005], [7.584, 6.351, 14.81], [7.474, 9.667, 14.582], [4.072, 0.159, 18.156], [4.455, 1.273, 16.039], [8.36, 0.542, 16.055], [0.642, 6.688, 11.163], [6.306, 7.536, 15.909], [6.23, 10.098, 16.656], [3.735, 5.848, 17.718], [2.622, 4.112, 18.282], [1.517, 5.818, 14.202], [4.647, 3.04, 18.302], [2.808, 3.518, 16.147], [8.153, 5.615, 17.652], [7.397, 7.077, 13.016]]}, "structure_after_r2SCAN": {"cell_angstrom": [10.5, 10.5, 29.0], "elements": "Si Si O O O Si O Si Si O O Si O O Si O O O O O O Si O O Si Si Si Si O O O Si O O O O Si O Si O O O O O Si O O O Si O O Si O Si O O Si O O O Si O Si O O O O O Si O Si O Hf O Hf O O O O O O O O O Hf Hf Hf Hf O O O O O O O Hf Hf Hf O O O O O Hf Hf O O O O Hf O Hf O O O Hf O Hf Hf O Hf O O Hf O O O O Hf Hf Hf O Hf O O O O O Hf O Hf O O O Zr O O O O Zr Zr Zr O O Sr Zr Sr O O O Zr O O O O O", "tags": "1101001110111000010010110100001001100010000000110111110001011111001110111111111111212121212221121122212222212222121221221212122121211121211112221111111111111111111111", "positions_angstrom": [[7.838, 7.575, 11.494], [5.68, 7.508, 9.45], [6.332, 1.3, 5.121], [4.133, 4.18, 12.291], [5.314, 8.679, 8.328], [4.929, 1.329, 5.975], [4.762, 2.396, 10.527], [7.788, 4.735, 10.28], [7.337, 3.109, 13.934], [9.841, 3.925, 6.848], [6.24, 4.573, 10.723], [9.649, 3.38, 12.298], [0.193, 2.34, 11.578], [1.359, 10.039, 5.368], [8.41, 9.022, 7.315], [3.289, 8.158, 5.548], [5.456, 6.79, 6.344], [8.393, 6.201, 10.695], [3.045, 9.826, 7.561], [9.927, 9.384, 6.886], [4.421, 6.618, 9.908], [8.284, 3.799, 7.31], [2.09, 1.353, 10.491], [10.032, 0.528, 9.893], [10.483, 0.13, 6.013], [0.36, 5.484, 14.154], [7.74, 1.018, 5.895], [6.879, 6.454, 7.039], [4.402, 2.863, 6.055], [0.426, 1.409, 6.883], [1.363, 9.598, 13.137], [3.821, 6.833, 6.327], [3.861, 0.31, 5.284], [1.316, 5.526, 17.58], [10.262, 4.789, 12.787], [8.003, 7.577, 6.71], [0.567, 2.962, 7.274], [3.082, 6.84, 7.805], [0.541, 1.779, 10.025], [7.867, 2.301, 6.882], [8.279, 9.181, 8.907], [9.19, 0.723, 5.142], [6.716, 6.516, 8.658], [3.444, 5.372, 5.7], [4.472, 10.071, 8.334], [1.948, 3.514, 6.7], [1.236, 8.341, 17.884], [4.211, 10.441, 9.883], [2.856, 9.693, 5.93], [3.662, 0.917, 12.388], [8.537, 3.669, 11.232], [3.311, 5.773, 9.015], [6.43, 8.003, 10.795], [6.508, 4.046, 18.434], [8.104, 3.951, 8.902], [0.556, 2.949, 8.892], [3.469, 4.04, 6.65], [8.861, 2.625, 13.505], [7.447, 10.14, 6.677], [7.061, 2.133, 15.166], [5.363, 3.506, 11.553], [6.241, 2.803, 12.764], [6.698, 9.252, 14.735], [2.852, 8.747, 15.897], [3.98, 4.497, 8.155], [5.157, 0.792, 7.508], [2.071, 5.453, 9.916], [8.956, 8.754, 11.298], [3.75, 1.171, 10.793], [7.414, 4.981, 6.614], [9.614, 9.375, 9.892], [0.43, 8.578, 9.632], [8.315, 6.888, 19.048], [2.425, 0.825, 14.954], [8.408, 1.804, 19.153], [4.458, 6.106, 14.476], [1.469, 3.023, 17.583], [7.936, 3.508, 17.883], [8.404, 0.501, 17.61], [10.092, 0.515, 19.456], [10.603, 0.979, 14.476], [10.067, 3.032, 19.474], [3.038, 9.922, 23.283], [6.494, 8.151, 19.598], [3.036, 3.238, 21.757], [1.205, 9.671, 15.078], [6.535, 8.486, 21.763], [10.064, 9.547, 18.041], [4.786, 7.083, 21.277], [6.51, 5.616, 18.867], [10.037, 9.918, 23.288], [8.286, 9.605, 21.47], [3.035, 1.862, 23.23], [9.978, 8.172, 19.652], [6.518, 3.043, 19.732], [4.788, 0.572, 22.854], [4.514, 7.62, 15.652], [1.235, 6.789, 19.16], [3.036, 7.112, 23.232], [1.286, 9.605, 21.467], [1.289, 7.084, 21.276], [9.898, 9.553, 15.985], [1.286, 4.355, 21.464], [6.536, 3.238, 21.757], [8.287, 0.571, 22.856], [3.034, 4.67, 23.284], [8.284, 7.085, 21.276], [1.764, 2.99, 13.64], [4.785, 1.834, 21.273], [8.287, 5.822, 22.856], [1.289, 1.833, 21.272], [10.036, 3.237, 21.757], [10.818, 4.44, 15.391], [6.538, 4.666, 23.286], [1.323, 10.826, 17.445], [4.786, 5.822, 22.858], [8.288, 1.833, 21.273], [6.624, 9.667, 18.001], [1.287, 5.821, 22.855], [10.037, 7.108, 23.23], [1.293, 1.682, 19.129], [4.787, 4.356, 21.469], [3.09, 5.739, 19.435], [10.036, 8.487, 21.761], [3.138, 8.287, 19.563], [4.789, 9.608, 21.466], [10.036, 1.857, 23.226], [7.394, 4.649, 14.354], [3.037, 8.488, 21.76], [2.997, 9.611, 17.959], [1.287, 0.572, 22.853], [4.886, 8.533, 17.629], [4.714, 6.98, 19.072], [2.979, 0.501, 19.48], [6.536, 9.916, 23.291], [6.516, 0.613, 19.34], [10.037, 4.668, 23.284], [3.079, 3.04, 19.524], [4.697, 1.705, 19.14], [9.792, 2.42, 16.45], [1.203, 2.457, 15.578], [6.537, 1.856, 23.224], [8.287, 4.356, 21.467], [6.534, 7.107, 23.232], [3.267, 4.633, 13.967], [9.99, 6.779, 14.505], [9.923, 5.681, 19.222], [8.274, 8.463, 17.832], [5.14, 9.199, 14.321], [1.701, 1.083, 12.861], [9.969, 4.384, 17.471], [8.067, 6.413, 14.893], [7.903, 9.968, 13.976], [4.513, 0.567, 17.494], [4.787, 1.133, 15.009], [8.714, 0.815, 15.474], [0.969, 7.015, 11.211], [6.713, 7.767, 15.554], [6.694, 10.236, 16.059], [4.244, 6.157, 17.208], [3.071, 4.433, 17.78], [1.812, 5.984, 13.691], [5.112, 3.476, 17.818], [3.162, 3.635, 15.75], [8.692, 5.889, 16.918], [7.67, 7.215, 13.055]]}, "run_times": ["melt and quench of 2 cells with the learned potential PET-MAD, 64 runs (166 atoms): 2,000 to 5,212 s each on 4 vCPUs (AMD EPYC, Intel Xeon).", "r²SCAN relaxation, 128 runs (166 atoms): 101 to 847 s each on 16 vCPUs (AMD EPYC, Intel Xeon).", "HSE06 single point, 4 runs (166 atoms): 490 to 643 s each on 16 vCPUs (AMD EPYC)."]}